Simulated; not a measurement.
{"material": "perovskite SrHfO₃ with 1 Sc for Hf and 1 F for O in 8 formula units, in the lowest arrangement found, stress-free", "wanted": "its permittivity, soft modes and gap, as a capacitor's dielectric", "series": ["perovskite SrMO₃ with 1 Sc for M and 1 F for O in 8 formula units, in the lowest arrangement found, stress-free: M changes", "perovskite SrHfO₃ with 1 M for Hf and 1 F for O in 8 formula units, in the lowest arrangement found, stress-free: M changes", "perovskite SrHfO₃ with 1 Sc for Hf in 8 formula units, made neutral, in the lowest arrangement found, stress-free: what makes it neutral changes", "perovskite AHfO₃ with 1 Sc for Hf and 1 F for O in 8 formula units, in the lowest arrangement found, stress-free: A changes"], "method": "Plane-wave PAW DFT in VASP 6.6.1 (a patched build, r10), at 0 K and without spin, in a neutral periodic cell, Sr₈Hf₇ScO₂₃F. It has a cutoff of 600 eV, mostly the GW potentials, a correction for Pulay stress, and 8 k-points, moved a quarter of a step off Γ. The learned potential PET-MAD relaxed all 3 distinct arrangements of the added and missing atoms. It then searched for distortions from 40 shaken starts, and PBEsol relaxed its lowest 3 minima and went on from the lowest. Each functional relaxed the atoms and the lattice itself, and went on downhill wherever a vibration at Γ was unstable, alone or with a strain, whose stiffness was taken from the learned potential. So only distortions with this cell's period were tried. Force constants are by central differences: along all 117 directions in PBEsol, and along the soft and polar ones (25 in r²SCAN+rVV10 and 24 in the LDA) in the others, with PBEsol's between the rest. Optical permittivities and Born charges are by perturbation theory, which VASP doesn't have for meta-GGAs. So each permittivity that is labelled r²SCAN+rVV10 has that functional's structure and forces, but PBEsol's optical part and Born charges on that structure. For fields of 1 MV/cm, the atoms are relaxed at fixed strain under the field's forces on their zero-field Born charges, with the symmetry that the field leaves. Gaps are on a finer mesh through Γ. A hybrid's is for the r²SCAN+rVV10 structure, as PBEsol's gap there plus the hybrid's change from it on a coarse mesh. The dielectric-dependent hybrid is PBE0 with its share of exact exchange set to 1 over PBEsol's mean optical permittivity there.", "definitions": "Permittivities are relative and at fixed strain, for one domain with classical ions at 0 K, and have no part from moving walls, hopping defects or carriers. a, b and c are the conventional axes of the ideal perovskite structure, as this cell deforms them. Where it shears them, values along a, b and c are along the three perpendicular directions that lie nearest to them. A mean is a third of the trace. A numerical range is for every force constant being 0.1 eV/Å² stiffer or softer, and a permittivity is given as over a value where a direction that carries a dipole is too flat to resolve. The permittivity between two fields is the change in electric displacement over the change in field, each applied to the relaxed cell. An axis's soft mode is the lowest transverse vibration that gives at least a tenth of the ions' permittivity along it, or else the one that gives most. Where several give about a tenth, a slight change in the forces can change which that is. A negative frequency is an imaginary one. A polar distortion is one that allows a polarisation which the ions on their ideal sites wouldn't, and may be only a dopant's off-centring. Shifts are from the nearest ideal sites, less the anions' mean shift. Their polarisation has no part from the electrons, and includes that of the atoms that move around a dopant or vacancy, which isn't ferroelectricity. Space groups hold within 0.012 Å, and coordinations are Hoppe's effective ones. A cell's framework is the bonds of the cations on Hf's sites, up to 1.3 times each one's mean length. The cell counts as its phase while it keeps most of the ideal framework's bonds, gains few others, and keeps roughly its shape, so it may be tilted, distorted, or rebuilt around a dopant.", "known_errors": ["Against measurements, where the first method is judged by marks that were set beforehand. In these checks alone, a cell with any polar distortion counts as having a 1/ε of 0, since none of the measured crystals is ferroelectric.", "1/ε of zirconates, hafnates, scandates and like perovskites at room temperature, in r²SCAN+rVV10, PBEsol and the LDA: 22 values are off by a mean 10%, 13% and 11%, or with signs −2.5%, −8% and −2.3% (mark 20%). That passes.", "1/ε between undoped oxides or their axes, in r²SCAN+rVV10, PBEsol and the LDA: 20 changes are off by 23%, 24% and 26% of their mean size (mark 50%); the sign is right in 20, 20 and 20 of 20 (mark 80%). That passes. Scored again afterwards, with each polar cell's own permittivity: 20 changes are off by 24%, 26% and 26% of their mean size; the sign is right in 20, 19 and 20 of 20.", "1/ε with doping or alloying, in rutile, perovskites and MgO, where Al in rutile has only a sign, in r²SCAN+rVV10, PBEsol and the LDA: 7 changes are off by 132%, 122% and 136% of their mean size (mark 50%); the sign is right in 8, 5 and 7 of 10 (mark 80%). That misses. Scored again afterwards, with each polar cell's own permittivity: 7 changes are off by 62%, 72% and 63% of their mean size; the sign is right in 8, 6 and 7 of 10.", "The permittivity in a field has no check against measurements for such oxides.", "Undoped oxides' soft modes at room temperature, in r²SCAN+rVV10, PBEsol and the LDA: 11 values are off by a mean 17%, 27% and 15%, or with signs −14%, −27% and −9% (mark 15%). That misses.", "Undoped oxides' lattice constants at room temperature, in r²SCAN+rVV10, PBEsol and the LDA: 12 values are off by a mean 0.2%, 0.3% and 1.2%, or with signs −0.2%, −0.3% and −1.2% (mark 0.5%). That passes.", "Undoped oxides' optical permittivity, which for the first method is PBEsol's on its structure, in r²SCAN+rVV10, PBEsol and the LDA: 7 values are off by a mean 15%, 16% and 15%, or with signs 15%, 16% and 15% (mark 10%). That misses.", "Undoped oxides' gaps, mostly optical ones, in HSE06, the dielectric-dependent hybrid, r²SCAN+rVV10, PBEsol and the LDA: 18 values are off by a mean 8%, 6%, 29%, 42% and 40%, or with signs −2.6%, 3.0%, −29%, −42% and −40% (mark 10%); 11 changes are off by 38%, 20%, 38%, 48% and 43% of their mean size (mark 50%); the sign is right in 10, 11, 10, 9 and 10 of 11 (mark 80%). That passes.", "A ferroelectric cell's permittivity is that of one frozen domain. So a dopant or strain that makes it more polar can lower it here, and yet raise it at room temperature, by bringing the Curie point nearer. No such permittivity has a check against measurements.", "A finer k-mesh moved a soft mode's force constant by up to 0.1 eV/Å² in rutile, anatase and SrTiO₃, which is about 3% of a permittivity of 100, and 30% of one of 1,000. Equivalent axes can differ by as much. Four cases were repeated whole on finer meshes, which moved their gaps by under 1%.", "In the first 63 repeats in Quantum ESPRESSO, with other potentials, PBEsol's 1/ε differed by a median 3%. Soft crystals differed more: KTaO₃'s permittivity was about 330 here and 2,500 there, and BaO's 109 and 75.", "A doped cell is one arrangement, and not an average over them. So the arrangement, and the cell's shape, can decide the sign of a change, and of a trend with the share.", "The learned potential slightly favours polar forms. Of the first 135 cells that were searched again from another seed, two ended lower, by 1 and 4 meV per formula unit. "], "static_permittivity_along_a_b_c": {"r²SCAN+rVV10": [25.2, 26.4, 25.2], "PBEsol": [26.9, 29.3, 26.9], "LDA": [25.0, 27.1, 25.0]}, "mean_static_permittivity": {"r²SCAN+rVV10": 25.6, "PBEsol": 27.7, "LDA": 25.7}, "principal_static_permittivities": {"r²SCAN+rVV10": [23.1, 26.2, 27.5], "PBEsol": [25.0, 28.5, 29.7], "LDA": [23.5, 26.1, 27.5]}, "optical_permittivity_along_a_b_c": {"PBEsol on the r²SCAN+rVV10 structure": [4.38, 4.28, 4.39], "PBEsol": [4.39, 4.28, 4.39], "LDA": [4.41, 4.3, 4.42]}, "along b (the most polarisable axis in PBEsol)": {"static_permittivity's_numerical_range": {"r²SCAN+rVV10": [25.8, 27.1], "PBEsol": [28.5, 30.2], "LDA": [26.5, 27.9]}, "permittivity_between_fields_of_±1_MV_per_cm": {"r²SCAN+rVV10": 26.3, "PBEsol": 29.2, "LDA": 27.0}, "polarisation_gained_in_each_field_uC_per_cm2": {"r²SCAN+rVV10": [2.25, 2.23], "PBEsol": [2.5, 2.5], "LDA": [2.3, 2.31]}, "energy_stored_in_each_field_J_per_cm3": {"r²SCAN+rVV10": [1.12, 1.11], "PBEsol": [1.24, 1.25], "LDA": [1.15, 1.15]}}, "soft_mode_along_a_b_c_per_cm": {"r²SCAN+rVV10": [211, 134, 226], "PBEsol": [135, 127, 194], "LDA": [238, 133, 220]}, "its_share_of_the_ions'_permittivity": {"r²SCAN+rVV10": [0.13, 0.16, 0.13], "PBEsol": [0.11, 0.11, 0.11], "LDA": [0.18, 0.13, 0.1]}, "the_cell's_lowest_and_highest_optical_vibration_per_cm": {"PBEsol": [70, 804]}, "gap_eV": {"r²SCAN+rVV10": 4.7, "PBEsol": 4.13, "LDA": 4.09, "HSE06": 5.81, "dielectric-dependent hybrid": 6.38}, "dielectric-dependent_hybrid's_share_of_exact_exchange": 0.23, "space_group": {"r²SCAN+rVV10": "P1, with a polar distortion", "PBEsol": "P1, with a polar distortion", "LDA": "P1, with a polar distortion"}, "a_b_c_A": {"r²SCAN+rVV10": [4.075, 4.075, 4.076], "PBEsol": [4.071, 4.071, 4.072], "LDA": [4.036, 4.033, 4.037]}, "angles_deg": {"r²SCAN+rVV10": [90.0, 90.2, 90.0], "PBEsol": [90.0, 90.4, 90.0], "LDA": [90.0, 90.4, 90.0]}, "volume_per_formula_unit_A3": {"r²SCAN+rVV10": 67.67, "PBEsol": 67.47, "LDA": 65.69}, "mean_polar_shift_of_Hf_along_a_b_c_A": {"r²SCAN+rVV10": [0.001, 0.019, 0.004], "PBEsol": [0.001, 0.02, 0.004], "LDA": [0.001, 0.019, 0.005]}, "polarisation_of_the_ions'_shifts_by_formal_charges_uC_per_cm2": {"r²SCAN+rVV10": 1.5, "PBEsol": 1.5, "LDA": 1.6}, "mean_angle_at_the_anions_that_join_octahedra_deg": {"r²SCAN+rVV10": 157.2, "PBEsol": 156.2, "LDA": 155.3}, "what_explains_them_in_r²SCAN+rVV10": {"by_element": {"Sr": {"mean_bond_A": 2.679, "shortest_bond_A": 2.499, "coordination": 8.1, "largest_shift_A": 0.18, "mean_PBEsol_born_charge_along_a_b_c_e": [2.5, 2.5, 2.51]}, "Hf": {"mean_bond_A": 2.076, "shortest_bond_A": 1.961, "coordination": 6.0, "largest_shift_A": 0.12, "mean_PBEsol_born_charge_along_a_b_c_e": [5.67, 5.54, 5.65]}, "Sc": {"mean_bond_A": 2.083, "shortest_bond_A": 2.021, "coordination": 5.9, "largest_shift_A": 0.09, "mean_PBEsol_born_charge_along_a_b_c_e": [4.57, 3.61, 4.64]}, "O": {"largest_shift_A": 0.48, "mean_PBEsol_born_charge_along_a_b_c_e": [-2.74, -2.61, -2.74]}, "F": {"largest_shift_A": 0.46, "mean_PBEsol_born_charge_along_a_b_c_e": [-1.28, -2.34, -1.2]}}, "framework's_bonds": {"ideal": 48, "lost": 0, "new": 0}, "valence_edge": {"over_the_mean_potential_at_the_oxygen_cores_eV": 121.63, "elements'_shares": {"O": 0.94}}, "conduction_edge": {"over_the_mean_potential_at_the_oxygen_cores_eV": 126.32, "elements'_shares": {"Hf": 0.81, "Sr": 0.1, "O": 0.06}}}, "changes": {"from": "perovskite SrHfO₃, stress-free", "1000 over the mean static permittivity": {"r²SCAN+rVV10": 2.7, "PBEsol": 2.8, "LDA": 2.9, "methods_agree_on_the_sign": "yes"}, "the permittivity between fields of ±1 MV/cm along the most polarisable axis": {"r²SCAN+rVV10": -1.8, "PBEsol": -2.2, "LDA": -2.2, "methods_agree_on_the_sign": "yes"}, "the gap, in eV": {"r²SCAN+rVV10": -0.08, "PBEsol": -0.05, "LDA": -0.05, "HSE06": -0.05, "dielectric-dependent hybrid": -0.01, "methods_agree_on_the_sign": "too close to tell"}}, "r²SCAN+rVV10_structure": {"cell_A": [[8.149, -0.001, -0.017], [-0.001, 8.15, 0.001], [-0.017, 0.001, 8.151]], "fractional_positions": {"Sr": "0.9893 0.9968 0.0176; 0.9805 0.9976 0.5062; 0.0079 0.5066 0.9847; 0.0154 0.5053 0.4913; 0.4826 0.9950 0.0097; 0.4918 0.9954 0.5164; 0.5203 0.5043 0.9938; 0.5079 0.5037 0.4830", "Hf": "0.2497 0.2490 0.2494; 0.2532 0.2635 0.7531; 0.2496 0.7507 0.2499; 0.7494 0.2504 0.2497; 0.7500 0.2493 0.7497; 0.7493 0.7503 0.2501; 0.7499 0.7508 0.7496", "Sc": "0.2525 0.7396 0.7524", "O": "0.2207 0.2043 0.9976; 0.9997 0.2112 0.2794; 0.2924 0.0005 0.2812; 0.2804 0.2836 0.5019; 0.0024 0.2846 0.7192; 0.2210 0.7922 0.0006; 0.9989 0.7874 0.2790; 0.2070 0.4990 0.2214; 0.2785 0.7150 0.4996; 0.9995 0.7136 0.7213; 0.2830 0.4979 0.7987; 0.7797 0.2894 0.9993; 0.4994 0.2892 0.2191; 0.7214 0.0002 0.2080; 0.7200 0.2111 0.4995; 0.4983 0.2040 0.7773; 0.7961 0.0007 0.7770; 0.7779 0.7128 0.0004; 0.5001 0.7126 0.2209; 0.7779 0.5004 0.2922; 0.7214 0.7883 0.4990; 0.5007 0.7936 0.7767; 0.7060 0.4991 0.7214", "F": "0.2182 0.0013 0.7025"}}, "run_times": ["a search with the learned potential PET-MAD (40 atoms): 166 s on 16 vCPUs (AMD EPYC).", "PBEsol relaxation in VASP, 4 runs (40 atoms): 314 to 686 s each on 32 vCPUs (AMD EPYC).", "PBEsol forces on displaced atoms in VASP, 13 runs (40 atoms): 1,240 to 3,930 s each on 32 vCPUs (AMD EPYC, Intel Xeon).", "r²SCAN+rVV10 relaxation in VASP (40 atoms): 1,118 s on 32 vCPUs (AMD EPYC).", "PBEsol permittivity and Born charges by perturbation theory in VASP, 2 runs (40 atoms): 1,198 to 1,207 s each on 32 vCPUs (AMD EPYC).", "r²SCAN+rVV10 forces on displaced atoms in VASP, 12 runs (40 atoms): 686 to 1,328 s each on 32 vCPUs (AMD EPYC, Intel Xeon).", "r²SCAN+rVV10 relaxation under constant forces in VASP, 2 runs (40 atoms): 1,152 to 1,278 s each on 32 vCPUs (AMD EPYC).", "r²SCAN+rVV10 levels on a fine mesh in VASP (40 atoms): 1,485 s on 32 vCPUs (AMD EPYC).", "PBEsol relaxation under constant forces in VASP, 2 runs (40 atoms): 388 to 409 s each on 32 vCPUs (AMD EPYC).", "PBEsol levels on a fine mesh in VASP, 2 runs (40 atoms): 664 to 731 s each on 32 vCPUs (AMD EPYC).", "LDA relaxation in VASP (40 atoms): 544 s on 32 vCPUs (AMD EPYC).", "LDA forces on displaced atoms in VASP, 6 runs (40 atoms): 163 to 1,699 s each on 32 vCPUs (AMD EPYC, Intel Xeon).", "LDA permittivity and Born charges by perturbation theory in VASP (40 atoms): 983 s on 32 vCPUs (AMD EPYC).", "LDA relaxation under constant forces in VASP, 2 runs (40 atoms): 348 to 847 s each on 32 vCPUs (AMD EPYC).", "LDA levels on a fine mesh in VASP (40 atoms): 476 s on 32 vCPUs (Intel Xeon).", "HSE06 single point in VASP (40 atoms): 1,491 s on 32 vCPUs (AMD EPYC).", "dielectric-dependent hybrid single point in VASP (40 atoms): 1,451 s on 32 vCPUs (AMD EPYC)."]}